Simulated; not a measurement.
{"material": "amorphous SiO₂/largely crystalline HfO₂ with an oxide layer of 75% Ti and 25% C", "family": "dipole layers between amorphous silica and largely crystalline hafnia", "design": {"dopant": "Ti", "codopant": "C", "share": 25}, "added_cations_1e14_per_cm2": {"C": 1.81, "Ti": 5.44}, "method": "Learned potentials made this structure. NEP89 quenched the two films, and PET-MAD relaxed them, and then, with every mass set to 25 u, melted the middle of the stack at 5000 K, held it at 3200 K for 4.5 ps, cooled it to 1400 K in 9 ps and then to 100 K, and relaxed it. r²SCAN at 500 eV (PAW, Γ point, dipole correction) then relaxed it for up to 12 steps, towards 0.12 eV/Å. Atoms tagged 0 stayed where the potentials put them, and those tagged 2 moved as one body. The undoped stacks' and crystalline oxides' values were calculated beforehand in the DFT code, with the same PAW files. A threshold shift is the vacuum step of a blank, which is the same stack with a layer of HfO₂, less this stack's. In trials with C alone, no chain of bonds joined the silica to the hafnia in 12 of 16 cells. The shift of such a cell is that of two separate faces with the oxide between them, and not of a bonded gate stack. About half of the carbon was free CO₂.", "check_against_measurements": "This method missed its check: for six elements, differences between mean shifts were 0.32 V off, where 0.25 was allowed and predicting no change gives 0.44. That supports a large change's direction, and not its size. The other quantities are unchecked. No measured shift was compared for C. Measured with Ti alone, in other stacks: about +0.25 V for 1 nm of its oxide (Maeng et al., Applied Physics Letters 96, 082905, 2010).", "limits": "There is no silicon channel, gate metal or fixed charge, and the layer was put at the interface by hand. The potentials have no explicit long-range electrostatics. PET-MAD's energies favour large dipoles more than r²SCAN's do, so it probably exaggerates differences between layers. The slab's free faces can set its gap. The melt's height is fixed by an assumed volume for each oxide, which the added thickness mostly repeats.", "note": "This is one small glass. Its step scatters from glass to glass by 0.6 to 1.2 V, depending on the layer, so only the mean of many is a prediction. A state's shares are as the DFT code divides it among the atoms, and another division would give other shares.", "zero_of_the_shifts": "The blank only adds HfO₂ to HfO₂, which should shift nothing, yet its vacuum step lies 0.26 ± 0.05 V from that of the stack with no layer, for an unknown cause. So the zero of these shifts is unsure by about that much, and those from the blank were mostly more negative than the measured ones. This layer's mean shift is negative from the blank and positive from the stack with no layer, so the calculation doesn't show which way it moves a threshold.", "threshold_shift_of_all_cells_V": {"mean": -0.143, "standard_error": 0.059, "cells": 124, "mean_from_the_stack_with_no_layer": 0.131}, "r2SCAN": {"vacuum_step_hafnia_less_silica_eV": -1.446, "slab_gap_eV": 3.02, "highest_filled_state_shares": {"O": 0.94, "Si": 0.0, "Hf": 0.05, "Ti": 0.0, "C": 0.0}, "lowest_empty_state_shares": {"O": 0.21, "Si": 0.01, "Hf": 0.01, "Ti": 0.76, "C": 0.01}, "threshold_shift_V": 0.898, "largest_force_left_eV_per_angstrom": 0.119, "dopants": {"C": {"effective_coordination_number": 2.46, "oxygen_bond_angstrom": 1.219, "share_of_its_oxygens_on_Si": 0.0, "share_of_its_oxygens_on_Hf": 0.2}, "Ti": {"effective_coordination_number": 4.32, "oxygen_bond_angstrom": 1.876, "share_of_its_oxygens_on_Si": 0.25, "share_of_its_oxygens_on_Hf": 0.67}}, "Si_O_Si_bridges": 44, "oxygens_on_one_Si": 8, "O_O_bonds": 0}, "structure_from_the_learned_potentials": {"cell_angstrom": [10.5, 10.5, 29.0], "elements": "O O Si Si O O O O O Si O O O Si Si Si O O Si O Si O O Si O Si O Si O O O O O O O Si Si O Si O Si Si Si O O O Si Si O Si O O O O Si O O Si O O O O O O Si O O O O O Si O Hf O O O O Hf Hf Hf O O O O O Hf O Hf O Hf O O O O Hf Hf O O Hf O O O Hf Hf Hf O O O O Hf O O Hf O O Hf Hf O O O O O O O O Hf O Hf O O O O Hf O O O Hf Hf O Hf O O Hf O O Ti O O O O O Ti O O O O Ti O O Ti Ti Ti O O C O O C", "tags": "010111000101001111101011001110110110000000100001010000011011101101010011221212221111212121112222121211121222112221121122122111121112122122211212111111111111111111111111", "positions_angstrom": [[4.548, 9.423, 6.132], [9.882, 3.677, 9.079], [1.286, 8.733, 8.741], [9.787, 4.544, 10.43], [0.398, 3.092, 13.385], [2.592, 3.16, 10.251], [8.358, 1.677, 8.302], [8.595, 7.397, 7.595], [8.01, 4.345, 7.407], [4.504, 5.646, 9.982], [7.079, 8.586, 5.642], [0.531, 1.75, 11.117], [4.397, 6.359, 8.519], [4.321, 5.8, 7.022], [5.524, 0.326, 10.76], [9.992, 2.382, 12.232], [8.517, 8.444, 9.826], [6.355, 4.462, 15.046], [8.033, 8.56, 13.236], [0.946, 1.65, 8.284], [9.31, 7.259, 9.059], [2.76, 8.645, 8.053], [5.921, 1.256, 9.466], [0.224, 3.366, 14.972], [8.089, 6.135, 5.416], [7.242, 4.876, 6.063], [7.106, 10.485, 11.136], [4.043, 2.608, 9.742], [4.329, 1.472, 10.998], [6.336, 0.711, 5.16], [4.867, 9.358, 10.991], [3.069, 5.675, 10.725], [6.229, 2.314, 7.199], [6.612, 8.126, 12.606], [2.786, 4.053, 12.791], [0.662, 1.818, 6.673], [0.393, 9.435, 6.066], [3.767, 2.085, 8.134], [6.037, 2.273, 5.602], [2.039, 2.406, 6.097], [8.977, 3.139, 7.871], [6.831, 1.205, 8.2], [0.497, 0.838, 9.733], [0.237, 0.528, 5.767], [6.647, 10.227, 7.579], [4.456, 2.57, 5.461], [3.451, 2.866, 6.716], [8.534, 9.765, 10.759], [1.895, 8.942, 5.624], [2.264, 4.381, 11.268], [9.952, 2.892, 6.588], [6.951, 3.549, 5.09], [3.434, 4.455, 6.999], [9.718, 8.455, 5.473], [8.378, 7.651, 6.008], [4.942, 4.041, 9.807], [0.72, 4.82, 11.112], [3.227, 8.516, 6.479], [9.473, 0.285, 9.963], [1.986, 10.492, 14.448], [9.054, 1.346, 13.08], [3.613, 6.975, 6.152], [3.98, 7.818, 12.961], [5.382, 6.676, 10.887], [6.135, 9.835, 6.082], [9.057, 5.926, 9.973], [0.512, 7.299, 8.917], [9.08, 9.184, 12.174], [0.296, 9.447, 7.679], [5.799, 5.492, 6.456], [5.172, 7.974, 11.872], [1.375, 9.929, 9.872], [1.461, 0.217, 22.38], [5.296, 8.971, 21.901], [0.686, 3.711, 20.305], [0.093, 0.221, 23.853], [9.315, 7.45, 19.671], [9.298, 1.966, 23.48], [1.461, 7.217, 22.379], [9.298, 8.965, 23.483], [6.75, 9.094, 18.21], [1.77, 3.445, 15.609], [4.316, 3.609, 16.453], [8.335, 7.584, 16.759], [5.341, 7.22, 23.859], [0.138, 5.574, 19.699], [8.153, 0.216, 23.909], [7.696, 6.987, 18.575], [2.573, 1.967, 22.096], [0.115, 8.937, 19.782], [9.983, 4.751, 15.296], [5.501, 10.444, 15.998], [0.094, 7.22, 23.854], [8.153, 3.717, 23.907], [4.046, 8.965, 23.484], [6.71, 7.217, 22.385], [1.365, 7.222, 20.116], [0.046, 5.473, 21.896], [2.624, 0.144, 18.588], [7.821, 1.967, 22.097], [3.698, 8.711, 18.703], [1.262, 9.224, 18.155], [7.716, 0.554, 18.499], [1.461, 3.717, 22.38], [6.87, 8.945, 16.079], [8.152, 7.216, 23.91], [5.342, 0.219, 23.858], [7.822, 5.468, 22.096], [1.391, 1.971, 18.327], [7.357, 3.786, 18.489], [7.824, 8.966, 22.097], [5.342, 3.719, 23.859], [4.045, 5.466, 23.485], [2.892, 7.957, 15.996], [8.788, 5.152, 18.924], [4.046, 1.966, 23.486], [2.699, 3.569, 17.747], [3.78, 5.853, 17.576], [0.047, 8.971, 21.897], [5.295, 5.472, 21.902], [5.67, 7.339, 15.926], [0.093, 3.718, 23.852], [2.901, 3.718, 23.907], [6.146, 1.959, 18.141], [1.181, 6.931, 14.234], [0.026, 1.88, 19.768], [6.431, 5.487, 17.836], [6.71, 0.216, 22.386], [4.146, 0.432, 19.868], [0.459, 6.989, 17.121], [6.449, 7.414, 20.163], [2.901, 0.216, 23.908], [10.034, 6.714, 15.411], [0.046, 1.972, 21.894], [2.574, 8.967, 22.093], [1.32, 0.231, 20.275], [9.297, 5.467, 23.482], [6.71, 3.717, 22.385], [5.295, 1.972, 21.901], [2.308, 7.276, 17.801], [1.559, 5.118, 18.353], [2.9, 7.217, 23.906], [5.336, 9.089, 19.782], [2.573, 5.467, 22.095], [3.823, 3.108, 19.339], [2.956, 7.172, 14.396], [4.171, 2.092, 14.436], [7.793, 3.57, 16.49], [9.885, 2.063, 15.511], [3.818, 5.543, 14.813], [10.454, 9.621, 15.136], [4.834, 1.59, 16.083], [8.673, 7.378, 14.081], [7.681, 9.764, 14.324], [7.014, 2.332, 14.857], [6.586, 0.264, 20.233], [8.496, 1.071, 14.849], [3.396, 1.248, 17.094], [6.476, 3.474, 20.251], [5.147, 2.082, 19.906], [5.124, 5.685, 16.387], [3.347, 3.698, 14.496], [9.062, 3.54, 11.511], [8.788, 2.334, 18.834], [0.98, 10.053, 14.792], [9.365, 10.488, 19.495], [8.148, 0.219, 16.577], [7.056, 3.519, 15.461]]}, "structure_after_r2SCAN": {"cell_angstrom": [10.5, 10.5, 29.0], "elements": "O O Si Si O O O O O Si O O O Si Si Si O O Si O Si O O Si O Si O Si O O O O O O O Si Si O Si O Si Si Si O O O Si Si O Si O O O O Si O O Si O O O O O O Si O O O O O Si O Hf O O O O Hf Hf Hf O O O O O Hf O Hf O Hf O O O O Hf Hf O O Hf O O O Hf Hf Hf O O O O Hf O O Hf O O Hf Hf O O O O O O O O Hf O Hf O O O O Hf O O O Hf Hf O Hf O O Hf O O Ti O O O O O Ti O O O O Ti O O Ti Ti Ti O O C O O C", "tags": "010111000101001111101011001110110110000000100001010000011011101101010011221212221111212121112222121211121222112221121122122111121112122122211212111111111111111111111111", "positions_angstrom": [[4.548, 9.423, 6.132], [9.884, 3.697, 9.064], [1.286, 8.733, 8.741], [9.79, 4.574, 10.406], [0.453, 3.142, 13.305], [2.62, 3.184, 10.193], [8.358, 1.677, 8.302], [8.595, 7.397, 7.595], [8.01, 4.345, 7.407], [4.549, 5.639, 9.966], [7.079, 8.586, 5.642], [0.588, 1.781, 11.069], [4.397, 6.359, 8.519], [4.321, 5.8, 7.022], [5.554, 0.343, 10.749], [10.048, 2.41, 12.171], [8.509, 8.481, 9.786], [6.484, 4.481, 14.847], [8.152, 8.522, 13.144], [0.946, 1.65, 8.284], [9.309, 7.28, 9.054], [2.76, 8.645, 8.053], [5.911, 1.289, 9.457], [0.339, 3.387, 14.896], [8.089, 6.135, 5.416], [7.242, 4.876, 6.063], [7.144, 10.537, 11.122], [4.075, 2.604, 9.73], [4.339, 1.466, 11.0], [6.336, 0.711, 5.16], [4.952, 9.348, 10.913], [3.109, 5.703, 10.693], [6.229, 2.314, 7.199], [6.713, 8.123, 12.526], [2.802, 4.072, 12.701], [0.662, 1.818, 6.673], [0.393, 9.435, 6.066], [3.767, 2.085, 8.134], [6.037, 2.273, 5.602], [2.039, 2.406, 6.097], [8.977, 3.139, 7.871], [6.831, 1.205, 8.2], [0.526, 0.841, 9.715], [0.237, 0.528, 5.767], [6.647, 10.227, 7.579], [4.456, 2.57, 5.461], [3.451, 2.866, 6.716], [8.56, 9.798, 10.724], [1.895, 8.942, 5.624], [2.279, 4.411, 11.186], [9.952, 2.892, 6.588], [6.951, 3.549, 5.09], [3.434, 4.455, 6.999], [9.718, 8.455, 5.473], [8.378, 7.651, 6.008], [4.98, 4.034, 9.803], [0.742, 4.858, 11.044], [3.227, 8.516, 6.479], [9.498, 0.32, 9.94], [2.119, 10.461, 14.129], [9.154, 1.332, 12.992], [3.613, 6.975, 6.152], [4.072, 7.846, 12.872], [5.462, 6.649, 10.852], [6.135, 9.835, 6.082], [9.046, 5.952, 9.971], [0.512, 7.299, 8.917], [9.176, 9.19, 12.092], [0.296, 9.447, 7.679], [5.799, 5.492, 6.456], [5.272, 7.973, 11.795], [1.383, 9.924, 9.872], [1.583, 0.319, 22.195], [5.418, 9.074, 21.715], [0.799, 3.81, 20.123], [0.214, 0.323, 23.667], [9.444, 7.54, 19.507], [9.42, 2.069, 23.295], [1.582, 7.319, 22.193], [9.42, 9.068, 23.297], [6.866, 9.159, 18.055], [1.905, 3.468, 15.48], [4.491, 3.636, 16.287], [8.46, 7.634, 16.618], [5.463, 7.322, 23.674], [0.274, 5.673, 19.504], [8.275, 0.319, 23.723], [7.823, 7.051, 18.442], [2.695, 2.069, 21.911], [0.251, 9.025, 19.592], [10.125, 4.771, 15.278], [5.664, 10.508, 15.829], [0.215, 7.322, 23.668], [8.274, 3.82, 23.722], [4.167, 9.068, 23.298], [6.831, 7.32, 22.2], [1.506, 7.319, 19.937], [0.167, 5.575, 21.71], [2.754, 0.227, 18.396], [7.943, 2.07, 21.911], [3.827, 8.759, 18.554], [1.407, 9.301, 17.97], [7.865, 0.626, 18.345], [1.582, 3.82, 22.194], [6.966, 8.974, 15.948], [8.274, 7.318, 23.724], [5.463, 0.321, 23.672], [7.944, 5.57, 21.91], [1.565, 2.074, 18.174], [7.516, 3.858, 18.312], [7.945, 9.069, 21.911], [5.463, 3.821, 23.674], [4.167, 5.569, 23.3], [3.011, 7.999, 15.863], [8.922, 5.232, 18.758], [4.168, 2.068, 23.3], [2.867, 3.656, 17.577], [3.916, 5.872, 17.383], [0.168, 9.074, 21.711], [5.417, 5.574, 21.716], [5.794, 7.364, 15.731], [0.214, 3.821, 23.666], [3.022, 3.82, 23.722], [6.3, 2.031, 17.975], [1.273, 6.927, 14.153], [0.175, 1.977, 19.586], [6.568, 5.552, 17.666], [6.832, 0.318, 22.2], [4.287, 0.508, 19.651], [0.57, 7.025, 17.068], [6.569, 7.495, 20.0], [3.023, 0.319, 23.722], [10.137, 6.732, 15.347], [0.167, 2.074, 21.709], [2.696, 9.07, 21.907], [1.46, 0.317, 20.086], [9.419, 5.569, 23.296], [6.831, 3.82, 22.2], [5.416, 2.075, 21.716], [2.457, 7.323, 17.675], [1.743, 5.186, 18.218], [3.022, 7.319, 23.721], [5.462, 9.171, 19.612], [2.695, 5.57, 21.909], [3.98, 3.179, 19.158], [3.045, 7.184, 14.283], [4.293, 2.13, 14.251], [7.915, 3.626, 16.317], [10.01, 2.077, 15.43], [3.933, 5.562, 14.664], [10.605, 9.635, 14.944], [4.963, 1.646, 15.888], [8.814, 7.322, 13.94], [7.831, 9.734, 14.227], [7.14, 2.337, 14.72], [6.717, 0.355, 20.056], [8.63, 1.07, 14.757], [3.514, 1.284, 16.871], [6.62, 3.562, 20.066], [5.306, 2.157, 19.722], [5.279, 5.705, 16.21], [3.46, 3.733, 14.345], [9.091, 3.565, 11.493], [8.939, 2.411, 18.652], [1.123, 10.044, 14.535], [9.51, 10.576, 19.325], [8.313, 0.221, 16.451], [7.184, 3.544, 15.285]]}, "run_times": ["melt and quench of 2 cells with the learned potential PET-MAD, 64 runs (168 atoms): 2,254 to 6,858 s each on 4 vCPUs (AMD EPYC, Intel Xeon).", "r²SCAN relaxation, 124 runs (168 atoms): 97 to 1,110 s each on 16 vCPUs (AMD EPYC, Intel Xeon).", "HSE06 single point, 4 runs (168 atoms): 434 to 783 s each on 16 vCPUs (AMD EPYC, Intel Xeon)."]}